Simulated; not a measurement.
{"formula": "C2H8Cl2N4O2Zn", "space_group": "P-1", "property": "band gap", "method": {"name": "HSE06, without phonons or spin–orbit coupling, but for the values that name the coupling", "program": "dft", "known_error": "In our tests on crystals of molecules or rare-gas atoms, HSE06's gap was 2 to 4.6 eV narrower than our G₀W₀'s and 3.8 narrower than one measured band gap, though 0.3 above one edge of absorption."}, "notes": ["Coordinates of k are in the reciprocal axes of the conventional cell."], "values": {"band_gap_eV": 6.45, "gap_type": "indirect", "valence_top_at": "zone-boundary point k = (0.5, 0, 0)", "conduction_bottom_at": "Γ", "least_direct_gap_eV": 6.55, "least_direct_gap_at": "Γ", "band_gap_with_spin_orbit_eV": 6.45}, "structure": {"cell": {"a": 6.121, "b": 6.697, "c": 11.218, "alpha": 88.82, "beta": 77.74, "gamma": 67.78}, "sites": [["Zn", "2i", 0.0223, 0.1561, 0.257], ["C", "2i", 0.3108, 0.3045, 0.0673], ["C", "2i", 0.4351, 0.482, 0.654], ["O", "2i", 0.1009, 0.3548, 0.1369], ["O", "2i", 0.3239, 0.6802, 0.6902], ["N", "2i", 0.3248, 0.3415, 0.6676], ["N", "2i", 0.3332, 0.3765, 0.9558], ["N", "2i", 0.3301, 0.5885, 0.3992], ["N", "2i", 0.4903, 0.8225, 0.8957], ["H", "2i", 0.1559, 0.3841, 0.7198], ["H", "2i", 0.1823, 0.4572, 0.9237], ["H", "2i", 0.2315, 0.7451, 0.4277], ["H", "2i", 0.2542, 0.4775, 0.4156], ["H", "2i", 0.3251, 0.8539, 0.9505], ["H", "2i", 0.4207, 0.1834, 0.6409], ["H", "2i", 0.5016, 0.1678, 0.1951], ["H", "2i", 0.4992, 0.3317, 0.8996], ["Cl", "2i", 0.0686, 0.8564, 0.1561], ["Cl", "2i", 0.2078, 0.133, 0.4114]], "relaxed_in": "r²SCAN+rVV10", "starting_structure": "a calculated one from the Materials Project"}, "ground_state": {"method": "r²SCAN+rVV10", "program": "dft", "energy_above_hull_meV_per_atom": 25, "band_gap_eV": 5.37, "magnetic_order": "none"}, "notes_on_the_results": {"notes": ["Spin–orbit coupling doesn't change the gap in r²SCAN on this structure, and so is taken not to change HSE06's."]}, "run_times": {"this_property": ["HSE06 single point with band energies (38 atoms, 18 k-points, bands at 7 k-points): 30 s on 16 vCPUs (AMD EPYC).", "r²SCAN single point, 2 runs (38 atoms): 6 s (24 k-points) and 16 s (108 k-points) on 16 vCPUs (AMD EPYC).", "r²SCAN single point with band energies, 3 runs (38 atoms, 24 k-points): from 8 s (bands at 15 k-points) to 17 s (bands at 107 k-points) on 16 vCPUs (AMD EPYC), summing to 36 s.", "r²SCAN+SOC single point with band energies (38 atoms, 24 k-points, with a search for the band edges over many further k-points): 21 s on 16 vCPUs (AMD EPYC).", "Together these used 29 vCPU-minutes.", "Of these, the runs added for a study of the band edges with spin–orbit coupling (methods run: r²SCAN, r²SCAN+SOC) used 21 vCPU-minutes.", "A calculation may also rest on runs that weren't added for it."]}}